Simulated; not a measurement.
{"title": "The residual resistivity of W5Si3 (W5Si3 type) with vacancies on sites of Si, 6.2 for each 100 of all its sites, which is 17% of its Si sites", "composition, at.%": {"Si": 33.3, "W": 66.7}, "the perfect crystal": "W5Si3 (W5Si3 type), I4/mcm (140)", "series": ["The residual resistivity of W5Si3 (W5Si3 type) with vacancies on sites of Si", "The residual resistivity of W5Si3 (W5Si3 type) with defects, about 6 for each 100 of all the crystal's sites", "The residual resistivity of silicides with vacancies on sites of Si, about 6 for each 100 of all the crystal's sites"], "method": "The Kubo–Greenwood formula, summed by our own script on the levels and velocities of plane-wave PAW DFT in VASP 6.6.1, in r²SCAN, PBEsol and LDA, all on structures that PBEsol relaxed at 400 eV on 2×2×2 k-points. Each method has one self-consistent run on each cell, on 8 other inequivalent k-points, at 400 eV, with a Gaussian smearing of 0.1 eV and the PBE PAW datasets Si and W. The runs have no spin, and no moments were tried. A periodic cell conducts perfectly by itself, so each one's conductivity, as a mean over directions, was summed with an added scattering rate η of 0.1 to 0.5 eV (a Lorentzian's half width), and fitted to 1/(ρ + aη) + cη. The result is the cells' mean ρ, and the extrapolation is our own. The atoms are at rest, so it leaves out phonons, as well as grain boundaries, surfaces, spin–orbit coupling and localisation beyond the cell.", "structures found by": "Three supercells of different shapes each had 72 Si and 120 W sites. In each, 12 random Si atoms were taken out. Each cell was shaken and relaxed on the learned potential PET-MAD, and PBEsol then relaxed its atoms and its cell. The disorder is frozen in, and wasn't annealed. We didn't calculate whether the crystal would hold so much, or would hold it in this form, so a real film may instead have other defects, clusters or a second phase.", "our tests": "We compared about 680 of our results with about 3 defects for each 100 sites, in PBEsol, with the dilute limit by another method and program, which they needn't match exactly. In hosts with ample carriers, about 530 defects with no spin gave a median of 0.99 times that limit, with four fifths between 0.78 and 1.22 times, and all between 0.3 and 2.5. Another 70 weak scatterers, whose limit is under 5 µΩ·cm, gave 0.8 to 2.3 times, and 34 that were run with spin 0.2 to 1.9. In semimetals and other hosts with few carriers, 46 gave 0.1 to 3.3 times. That leaves out the cases that we call unresolved and ten whose guests lay in another place, and no larger amount was compared. The functionals share these errors, so their spread is no bound on them.", "lab check": "This method narrowly passed its lab check on crystals. r²SCAN (or PBEsol, for three with moments) was off by a factor of 1.32 on average, where our limit for passing is 1.35, against the measured residual resistivities of 21 crystals with 2 to 26% of vacancies or solutes. It gave 0.6 to 1.3 times the measured value, but 3.5 times for one nitride whose perfect crystal is unstable. It put in the right order all ten pairs that differ only in amount, and whose measured values differ by over 20%. None had interstitials or exchanged atoms, and none was of NiAl, TiN, Ru, Mo, Rh or Ir.", "doubts": ["The perfect crystal should give zero, but gives 14 µΩ·cm in r²SCAN, 14 µΩ·cm in PBEsol and 14 µΩ·cm in LDA, as the fit can take low transitions between a crystal's own bands for scattering. This value may be too high by about as much.", "Spin–orbit coupling, which these values lack, raised the resistivity of a lone defect of their sort by 33% in our other runs.", "Some of these results are doubtful; see the notes after them."], "results": {"r²SCAN": {"the residual resistivity, in µΩ·cm": 105, "the same from each cell alone, µΩ·cm": [103, 105, 105], "the same from η of 0.2 to 0.6 eV, µΩ·cm": 109, "the same for the perfect crystal, which should give zero, µΩ·cm": 14.2, "states at the Fermi level, per eV and atom": 0.51, "the perfect crystal's states there": 0.45}, "PBEsol": {"the residual resistivity, in µΩ·cm": 100, "the same from each cell alone, µΩ·cm": [97.8, 101, 103], "the same from η of 0.2 to 0.6 eV, µΩ·cm": 105, "the same for the perfect crystal, which should give zero, µΩ·cm": 14.2, "states at the Fermi level, per eV and atom": 0.55, "the perfect crystal's states there": 0.5}, "LDA": {"the residual resistivity, in µΩ·cm": 99.2, "the same from each cell alone, µΩ·cm": [95.9, 99.8, 102], "the same from η of 0.2 to 0.6 eV, µΩ·cm": 104, "the same for the perfect crystal, which should give zero, µΩ·cm": 13.9, "states at the Fermi level, per eV and atom": 0.55, "the perfect crystal's states there": 0.5}}, "the methods' range, as % of their mean": 6, "the resistivity over the number of defects for each 100 of all the sites, µΩ·cm": {"r²SCAN": 17, "PBEsol": 16, "LDA": 16}, "the relaxed cells, in PBEsol": {"density, g/cm³": 14.9, "the perfect crystal's density, g/cm³": 14.8, "swelling over the perfect crystal with as many sites, % by volume (unsure by 0.5 points or more)": -2.6, "the largest principal strain of any cell against the perfect crystal, at equal volumes, % (unsure by up to 2 points)": 0.8, "rms move of the atoms from their sites, Å": 0.08, "shortest and typical distance from an atom of the first element to the nearest of the second, Å": {"Si–Si": [2.43, 3.27], "Si–W": [2.44, 2.5], "W–W": [2.41, 2.69]}}, "the first cell": {"vectors, Å": [[-9.454, -9.455, 0.009], [-9.492, 9.494, -0.002], [0.005, 0.009, -14.715]], "atoms, Å": [["Si", -4.72, -4.7, -8.56], ["Si", -14.19, 4.77, -11.08], ["Si", -3.14, -1.62, -9.82], ["Si", -11.1, 6.35, -12.31], ["Si", -3.15, 1.61, -12.28], ["Si", -9.47, 0.02, -6.18], ["Si", -7.88, 3.1, -7.38], ["Si", -6.39, 1.61, -9.78], ["Si", -7.91, 6.3, -9.83], ["Si", -14.19, -4.69, -8.67], ["Si", -11.08, -6.3, -9.81], ["Si", -12.57, -1.51, -9.79], ["Si", -11.06, -3.11, -12.25], ["Si", -12.61, 1.65, -12.21], ["Si", -4.73, -4.7, -6.06], ["Si", -11.07, 3.14, -4.92], ["Si", -3.13, -1.61, -4.86], ["Si", -11.11, 6.36, -7.3], ["Si", -3.17, 1.59, -7.29], ["Si", -9.46, -9.43, -6.11], ["Si", -9.45, -9.44, -8.57], ["Si", -15.79, -1.57, -7.35], ["Si", -7.84, -6.29, -7.34], ["Si", -15.79, 1.65, -9.84], ["Si", -7.86, -3.11, -9.77], ["Si", -9.48, 0.01, -1.23], ["Si", -9.49, 0.01, -3.68], ["Si", -6.27, -1.57, -2.46], ["Si", -7.83, 3.19, -2.45], ["Si", -6.3, 1.63, -4.93], ["Si", -7.84, 6.36, -4.85], ["Si", -14.17, -4.67, -3.67], ["Si", -14.17, -4.68, -6.14], ["Si", -11.02, -3.07, -7.34], ["Si", -12.61, 1.65, -7.38], ["Si", -11.05, 3.22, 0.0], ["Si", -3.13, -1.61, -0.03], ["Si", -11.06, 6.39, -2.44], ["Si", -9.45, -9.45, -1.22], ["Si", -9.46, -9.44, -3.66], ["Si", -7.87, -6.35, -2.42], ["Si", -15.78, 1.62, -4.86], ["Si", -7.94, -3.13, -4.94], ["Si", -9.46, 0.04, -10.96], ["Si", -9.47, 0.03, -13.49], ["Si", -6.32, -1.6, -12.26], ["Si", -7.87, 3.16, -12.22], ["Si", -6.33, 1.66, -14.68], ["Si", -4.77, 4.76, -13.4], ["Si", -4.75, 4.75, -1.21], ["Si", -11.06, -6.32, -0.04], ["Si", -12.64, -1.57, -14.71], ["Si", -11.12, -3.13, -2.49], ["Si", -12.68, 1.62, -2.44], ["Si", -9.49, 9.49, -11.04], ["Si", -9.48, 9.48, -13.51], ["Si", -15.8, -1.57, -12.31], ["Si", -7.84, -6.31, -12.32], ["Si", -15.81, 1.64, -0.02], ["Si", -7.86, -3.13, -0.02], ["W", -5.44, -2.58, -9.78], ["W", -8.78, 7.34, -12.26], ["W", -4.75, 0.01, -11.02], ["W", -9.59, 4.67, -11.02], ["W", -12.03, 5.39, -9.79], ["W", -2.13, -0.71, -12.26], ["W", -10.2, 7.37, -9.8], ["W", -7.38, -0.68, -9.73], ["W", -6.88, 5.44, -12.22], ["W", -4.05, -2.65, -12.3], ["W", -10.17, 2.1, -7.41], ["W", -4.08, 2.62, -9.84], ["W", -9.56, 4.69, -8.6], ["W", -4.81, -0.05, -8.55], ["W", -7.31, 0.61, -7.37], ["W", -6.85, 4.05, -9.83], ["W", -5.43, 2.64, -7.34], ["W", -12.07, 4.06, -7.37], ["W", -2.15, 0.71, -9.81], ["W", -8.88, 2.19, -9.77], ["W", -14.88, -2.59, -9.85], ["W", -8.75, -2.1, -12.28], ["W", -14.21, 0.04, -11.04], ["W", -9.44, -4.71, -11.04], ["W", -12.09, -3.98, -9.86], ["W", -11.59, -0.66, -12.25], ["W", -10.15, -2.08, -9.77], ["W", -16.8, -0.7, -9.8], ["W", -6.8, -4.04, -12.29], ["W", -13.52, -2.6, -12.21], ["W", -5.45, -2.61, -4.88], ["W", -8.78, 7.35, -7.36], ["W", -4.82, -0.09, -6.13], ["W", -9.46, 4.75, -6.13], ["W", -12.13, 5.43, -4.85], ["W", -2.12, -0.7, -7.35], ["W", -10.18, 7.38, -4.88], ["W", -7.32, -0.69, -4.89], ["W", -6.88, 5.44, -7.36], ["W", -4.11, -2.54, -7.35], ["W", -10.17, -7.3, -7.35], ["W", -13.45, 2.64, -9.79], ["W", -9.47, -4.71, -8.57], ["W", -14.21, 0.04, -8.57], ["W", -16.8, 0.75, -7.35], ["W", -6.83, -5.4, -9.79], ["W", -14.9, 2.65, -7.35], ["W", -12.07, -5.39, -7.36], ["W", -11.51, 0.87, -9.75], ["W", -8.73, -7.32, -9.81], ["W", -10.22, 2.19, -2.45], ["W", -3.91, 2.61, -4.87], ["W", -9.49, 4.75, -3.66], ["W", -4.64, 0.09, -3.65], ["W", -7.34, 0.75, -2.44], ["W", -6.84, 4.06, -4.89], ["W", -5.34, 2.56, -2.46], ["W", -12.21, 4.12, -2.46], ["W", -2.17, 0.76, -4.88], ["W", -8.75, 2.13, -4.88], ["W", -14.83, -2.49, -4.89], ["W", -8.67, -2.03, -7.4], ["W", -14.12, -0.03, -6.1], ["W", -9.54, -4.8, -6.11], ["W", -11.97, -4.09, -4.91], ["W", -11.58, -0.63, -7.39], ["W", -10.29, -2.09, -4.91], ["W", -16.81, -0.66, -4.9], ["W", -6.88, -3.94, -7.35], ["W", -13.47, -2.55, -7.35], ["W", -5.37, -2.78, 0.0], ["W", -8.66, 7.35, -2.42], ["W", -4.67, 0.06, -1.24], ["W", -9.42, 4.84, -1.2], ["W", -12.27, 5.4, 0.0], ["W", -2.19, -0.67, -2.44], ["W", -10.16, 7.3, -0.01], ["W", -7.3, -0.72, -0.01], ["W", -6.89, 5.58, -2.41], ["W", -4.07, -2.78, -2.46], ["W", -10.28, -7.29, -2.49], ["W", -13.51, 2.69, -4.85], ["W", -9.53, -4.8, -3.7], ["W", -14.21, -0.11, -3.67], ["W", -16.74, 0.71, -2.45], ["W", -6.82, -5.41, -4.88], ["W", -14.87, 2.82, -2.47], ["W", -12.05, -5.51, -2.47], ["W", -11.67, 0.69, -4.89], ["W", -8.8, -7.26, -4.89], ["W", -10.18, 2.17, -12.28], ["W", -4.04, 2.6, -0.01], ["W", -9.41, 4.84, -13.5], ["W", -4.75, -0.01, -13.49], ["W", -7.35, 0.73, -12.26], ["W", -6.94, 4.14, 0.0], ["W", -5.43, 2.66, -12.2], ["W", -12.11, 4.08, -12.28], ["W", -2.13, 0.71, 0.0], ["W", -8.76, 2.14, -0.02], ["W", -15.02, -2.57, -0.01], ["W", -8.73, -2.15, -2.46], ["W", -14.3, -0.02, -1.26], ["W", -9.44, -4.71, -1.24], ["W", -12.09, -4.03, 0.01], ["W", -11.62, -0.68, -2.44], ["W", -10.21, -2.11, -0.01], ["W", -16.8, -0.77, -0.04], ["W", -6.74, -4.08, -2.49], ["W", -13.6, -2.5, -2.45], ["W", -10.18, -7.31, -12.25], ["W", -13.55, 2.79, -14.71], ["W", -9.45, -4.72, -13.5], ["W", -14.2, 0.07, -13.5], ["W", -16.81, 0.75, -12.27], ["W", -6.66, -5.34, 0.0], ["W", -14.88, 2.7, -12.3], ["W", -12.1, -5.4, -12.21], ["W", -11.65, 0.79, 0.0], ["W", -8.73, -7.31, -0.01]]}, "notes_on_the_results": {"doubts": ["These vacancies began as plain ones. In our other runs a lone one on some or all of those sites is probably only metastable against parting into two separate defects, a vacancy on a site of W and W on a site of Si."]}, "run_times": ["relaxations with the learned potential PET-MAD, and not DFT, 4 runs (180 to 192 atoms): 23 to 36 s each on 4 vCPUs (Intel Xeon).", "PBEsol relaxation, in VASP, 4 runs (180 to 192 atoms): 840 to 1,482 s each on 32 vCPUs (AMD EPYC).", "r²SCAN single point with optical matrix elements, in VASP, 6 runs (180 to 192 atoms): 1,108 to 2,710 s each on 32 vCPUs (AMD EPYC, Intel Xeon).", "PBEsol single point with optical matrix elements, in VASP, 6 runs (180 to 192 atoms): 904 to 2,675 s each on 32 vCPUs (AMD EPYC, Intel Xeon).", "LDA single point with optical matrix elements, in VASP, 6 runs (180 to 192 atoms): 1,091 to 1,524 s each on 32 vCPUs (AMD EPYC, Intel Xeon)."]}